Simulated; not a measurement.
{"formula": "Ti2PdAu6", "space_group": "C2/m", "property": "orbital make-up of the electronic states", "method": {"name": "r²SCAN, with Löwdin's projections of the states", "program": "our DFT code", "known_error": "In our tests on 61 crystals, our DFT code and VASP agreed within 0.05 eV on a centre and 1 point on a share nine times in ten, but another choice of orbitals often changes a share by 10 to 60% of itself, and typically moves a centre by 0.1 eV, or by 0.3 for an early metal's d and 0.7 for a metal's p."}, "notes": ["Our DFT code projects the states on free atoms' orbitals, made orthogonal by Löwdin's method, and our own script averages over energy, so counts and shares are approximate.", "A shell's centre is the mean energy of the middle 80% of its filled states, over all its element's atoms, and its marks are the means around their 10% and 90% points. Its count includes its share of the bonds, so a formally empty shell has one too.", "Energies are from the Fermi level, and states are counted down to −12 eV, or −17 for Ti 3d. A shell may have gaps between its marks, so its centre is a mean and needn't be a level. Weight in a distant band can pull a mark far out, and the centre too.", "Densities of states are of both spins, and are converged to about 5%, except beside narrow peaks and in dips. Those at the Fermi level are averaged over about 0.1 eV, so beside a steep edge they take in its tail.", "The rest of the states lies in shells that aren't named, such as most elements' outer s, or in no orbital, as between the atoms. Most metals' empty p shells aren't projected on, so their neighbours' counts and shares take in part of that weight.", "These states are calculated without spin–orbit coupling, which would split Au 5d.", "The remaining notes are on the crystal's structure and ground state.", "r²SCAN can give a metal moments that are too large, or that the real one lacks, and can choose the wrong order."], "values": {"filled_shells": {"Ti 3d": {"electrons_per_atom": 2.8, "centre_eV": -2.16, "lower_mark_eV": -6.0, "upper_mark_eV": -0.2}, "Pd 4d": {"electrons_per_atom": 9.4, "centre_eV": -3.19, "lower_mark_eV": -5.6, "upper_mark_eV": -1.7}, "Au 5d": {"electrons_per_atom": 9.7, "centre_eV": -4.92, "lower_mark_eV": -6.7, "upper_mark_eV": -2.9}}, "states_at_the_fermi_level_per_eV_per_atom": 0.56, "mean_states_per_eV_per_atom_in_ranges_from_the_fermi_level": {"−1.5 to 0 eV": 0.48, "−0.3 to 0 eV": 0.55, "0 to 0.3 eV": 0.53, "0 to 1.5 eV": 0.88}, "shares_at_the_fermi_level_percent": {"Ti 3d": 58, "Au 5d": 13, "Pd 4d": 6, "the rest": 24}, "states_at_the_fermi_level_per_eV_per_atom_of_its_element": {"Ti 3d": 1.44, "Pd 4d": 0.31, "Au 5d": 0.11}}, "structure": {"cell": {"a": 12.5, "b": 3.993, "c": 6.423, "beta": 109.75}, "sites": [["Ti", "4i", 0.4432, 0, 0.6679], ["Pd", "2a", 0, 0, 0], ["Au", "4i", 0.1051, 0, 0.6644], ["Au", "4i", 0.2187, 0, 0.3346], ["Au", "4i", 0.3418, 0, 0.0036]], "relaxed_in": "r²SCAN", "starting_structure": "a calculated one from the Alexandria database"}, "ground_state": {"method": "r²SCAN", "program": "our DFT code", "energy_above_hull_meV_per_atom": 52, "magnetic_order": "antiferromagnetic"}, "notes_on_the_results": {"notes": ["Within 1.5 eV of the Fermi level the density of states, per eV and atom and averaged over about 0.1 eV, is highest (1.27) at +1.10 eV. Within 1.5 eV of the Fermi level it is lowest (0.39) at −0.85 eV."]}, "run_times": {"this_property": ["Our DFT code, r²SCAN single point with density of states (18 atoms, 162 k-points, 1,122-point k-mesh for the density of states, spin-polarised): 2.3 min on 16 vCPUs (AMD EPYC)."]}}